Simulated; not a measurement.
{"formula": "KNaV2O6", "space_group": "C2/c", "property": "effective masses", "method": {"name": "r²SCAN without spin–orbit coupling or phonons, as the bare bands' conductivity masses, averaged over each edge's carriers at 300 K", "program": "The DFT code and BoltzTraP2 26.3.1"}, "notes": ["A carrier's mass is the harmonic mean over directions.", "The distance to the next band is the least at one k-point, among the states within 0.1 eV of the edge.", "Values are capped at 50 mₑ. A heavier mass is only rough, and the interpolation's noise can make it far too light.", "Coordinates of k are in the reciprocal axes of the conventional cell.", "The remaining notes are on the crystal's structure and ground state.", "In a chromate or an alkali metal's vanadate, the gap in r²SCAN can be too wide, as four were by 15 to 23% in our tests."], "caution": "Some of these results are doubtful; see the notes after them.", "structure": {"cell": {"a": 10.572, "b": 10.009, "c": 5.797, "beta": 104.45}, "sites": [["K", "4e", 0, 0.1962, 0.25], ["Na", "4e", 0, 0.5945, 0.25], ["V", "8f", 0.214, 0.0857, 0.7788], ["O", "8f", 0.1254, 0.4137, 0.1497], ["O", "8f", 0.153, 0.0148, 0.0161], ["O", "8f", 0.1562, 0.2367, 0.7154]], "relaxed_in": "r²SCAN", "starting_structure": "a measured one from the Crystallography Open Database"}, "values": {"electron_mass_mₑ": 15, "electron_masses_by_direction_mₑ": {"at 6° from the normal to the ab plane": 8.5, "along b": 17, "at 6° from a": 38}, "electron_density_of_states_mass_mₑ": 18, "effective_density_of_conduction_states_at_300_K_per_cm3": 1.9e+21, "conduction_bottom_at": "near k = (0.68, 0, −0.32)", "distance_to_the_next_conduction_band_eV": 0.0, "hole_mass_mₑ": 17, "hole_masses_by_direction_mₑ": {"along a": 7.7, "along b": 31, "normal to the ab plane": "over 50"}, "hole_density_of_states_mass_mₑ": 18, "effective_density_of_valence_states_at_300_K_per_cm3": 1.9e+21, "valence_top_at": "Γ", "distance_to_the_next_valence_band_eV": 0.0}, "ground_state": {"method": "r²SCAN", "program": "dft", "energy_above_hull_meV_per_atom": 0, "magnetic_order": "none"}, "notes_on_the_results": {"notes": ["The conduction band comes within 0.02 eV of its bottom at Γ too.", "Holes, whose edge lies at Γ: 7.65 mₑ along a, 30.8 along b and 62 normal to the ab plane, with a harmonic mean of 16.7. Their density-of-states mass, with all bands and valleys, is 17.8 mₑ. At the edge's own wavevector, the next band lies 0.02 eV lower. Among the states within 0.1 eV of the edge, that vertical distance falls to zero."], "on_the_method": {"known_error": "We have no test on bands as narrow as its electrons' and holes', whose masses depend strongly on the functional, and whose real carriers often hop as small polarons."}}, "run_times": {"this_property": ["r²SCAN single point with band energies, 5 runs (20 atoms, 36 k-points): from 9 s (bands at 60 k-points) to 22 s (bands at 320 k-points) on 16 vCPUs (AMD EPYC), summing to 94 s.", "r²SCAN single point with band energies, 2 runs (20 atoms, 36 k-points): 9 s (bands at 1 k-point) and 12 s (bands at 19 k-points) on 4 vCPUs (AMD EPYC).", "BoltzTraP2, band interpolation and Boltzmann transport (20 atoms, 11 bands, 602 irreducible k-points): 33 s on 4 vCPUs (AMD EPYC).", "Together these used 29 vCPU-minutes."]}}